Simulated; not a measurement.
{"formula": "MgRh4", "space_group": "I4/m", "property": "optical response and colour of a metal", "method": {"name": "r²SCAN", "program": "dft", "known_error": "In our tests on 21 metals, its reflectance near 633 nm missed the measured one by 4 percentage points in the median, but by 19 to 28 in copper, TiN and AuAl₂, and in an earlier test by 38 in VN."}, "notes": ["The spectrum is that of independent particles, without local fields or spin–orbit coupling. The free electrons' damping isn't calculated, but taken as 0.1 eV. The transitions between bands are smeared by 0.1 eV, and their lifetimes, which would smooth peaks and dips, are left out.", "A reflectance is a flat surface's at normal incidence, and the colour is that of its mirror reflection in daylight. They and ε are means over polarisations. The film is free-standing and has that mean ε, and the sunlight is AM1.5G. The sphere is far smaller than the wavelength, and a value for a range is a mean over photon energy.", "The lowest plasmon is taken as the first energy at which ε₁ rises through zero with an ε₂ under 2, or under 5 if that zero is sharp. The strongest peak of energy loss can lie far higher. Over 8 eV ε₁ often grazes zero, so the plasmon can be many eV wide, and another zero could have counted. Its energy hasn't been tested against measurement."], "values": {"unscreened_plasma_energy_of_free_electrons_eV": 3.6, "least_unscreened_plasma_energy_over_polarisations_eV": 3.41, "polarisation_of_plasmon_and_onset": "along c", "lowest_plasmon_eV": 8.35, "interband_onset_eV": null, "reflectance_percent": {"450 nm": 71, "550 nm": 73, "633 nm": 74, "650 nm": 74}, "permittivity_at_633_nm": {"ε1": -21, "ε2": 37}, "interband_ε2": {"0.5 eV": 143, "0.75 eV": 100, "1 eV": 84, "1.25 eV": 73, "1.5 eV": 63, "2 eV": 35, "3 eV": 16, "5 eV": 5.3}, "plasmonic_quality_−ε1/ε2_at_633_nm": 0.58, "colour_CIELAB": {"L*": 89, "a*": 0, "b*": 2, "C*": 2}, "sunlight_absorbed_by_an_opaque_piece_percent": 26, "daylight_through_a_10_nm_film_percent": 11, "width_of_hyperbolic_range_eV": 0.0, "absorption_of_a_small_sphere_in_water_um2_per_um3": {"400 to 700 nm": 8.8, "700 to 1350 nm": 2.1}, "mean_interband_ε2_from_800_to_2500_nm": 89}, "structure": {"cell": {"a": 6.07, "c": 3.832}, "sites": [["Mg", "2a", 0, 0, 0], ["Rh", "8h", 0.1933, 0.4003, 0]], "relaxed_in": "r²SCAN", "starting_structure": "a calculated one from the Alexandria database"}, "ground_state": {"method": "r²SCAN", "program": "dft", "energy_above_hull_meV_per_atom": 50, "magnetic_order": "none"}, "notes_on_the_results": {"notes": ["The free electrons' plasma energy is 3.60 eV (3.4 across c and 4.0 along c). The plasmon is given for light polarised along c, where the crystal conducts best. With the transitions between bands, the lowest plasmon lies at 8.35 eV, where that polarisation's ε₁ rises through zero and ε₂, with the free electrons' part, is 1.8.", "For light polarised along c, the ε₂ of the transitions between bands is already over 1 at 0.3 eV, the lowest energy that is looked at, so no onset is given. A clear window, in which it stays under 1 just above the plasmon, is looked for only where the plasmon lies under 5 eV.", "At 633 nm, depending on the polarisation, it reflects 72% across c and 77% along c, a contrast of 5 points.", "The absorption of a small sphere of it in water has no strong, clear peak between 0.5 and 5 eV, but rises to 95 μm² per μm³ by 5 eV. The sphere's plasmon needs ε₁ near −3.5 and a small ε₂.", "From 0.3 eV, the lowest energy that is looked at, to 0.59 eV, ε₁ is negative for one polarisation and positive for another, and that is the widest of several such stretches. But to count as hyperbolic it has to be larger in size than ε₂ in both, and no such range is 0.05 eV wide. Within that stretch it comes nearest at 0.38 eV, where ε is 21 + 176i across c and −27 + 200i along c."]}, "run_times": {"this_property": ["r²SCAN single point with independent-particle optics (5 atoms, 864 k-points, 432-point k-mesh for the optics, 84 bands, k·p interpolation between the k-points): 57 s on 4 vCPUs (AMD EPYC)."]}}